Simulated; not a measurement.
{"formula": "K5CoO2S", "space_group": "P4/mmm", "property": "band gap", "method": {"name": "HSE06, without phonons or spin–orbit coupling", "program": "dft", "known_error": "In our tests on 44 magnetic insulators of 3d metals, HSE06 missed the measured gap, mostly an edge of absorption, by 0.7 eV on average, and was usually too wide."}, "notes": ["Whether the gap is direct is judged in the zone of the magnetic cell, which is twice as large as the crystal's primitive cell and folds its bands.", "The remaining notes are on the crystal's structure and ground state.", "r²SCAN+rVV10 can choose the wrong magnetic order, or give one to a crystal that really has none."], "values": {"band_gap_eV": 2.36, "gap_type": "direct", "least_direct_gap_eV": 2.36}, "structure": {"cell": {"a": 5.201, "c": 8.632}, "sites": [["K", "1a", 0, 0, 0], ["K", "4i", 0, 0.5, 0.2563], ["Co", "1b", 0, 0, 0.5], ["O", "2g", 0, 0, 0.299], ["S", "1c", 0.5, 0.5, 0]], "relaxed_in": "r²SCAN+rVV10", "starting_structure": "a calculated one, made by putting other elements into a structure from the Materials Project or the Crystallography Open Database and relaxing it with the learned potential PET-OMat"}, "ground_state": {"method": "r²SCAN+rVV10", "program": "dft", "energy_above_hull_meV_per_atom": 1, "band_gap_eV": 0.81, "magnetic_order": "antiferromagnetic"}, "run_times": {"this_property": ["HSE06 single point with band energies (18 atoms, 16 k-points, bands at 2 k-points, spin-polarised): 35 s on 16 vCPUs (AMD EPYC)."]}}